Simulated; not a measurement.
{"series": "recombinative desorption, as the reaction changes (crystal: Ge₀.₈₇₅Sn₀.₁₂₅; face: (001)-2×1; cover of the other sites: H; site: neighbouring atoms of two dimers in one row; strain: that of growth on Ge)", "what_changes": "the reaction", "about": "These values are gathered from the members' own records, and the series may have further members that aren't given here. A pair of members is compared in the methods that have both. The methods disagree on it if two put it in opposite orders, each by more than any stated margin, and it's otherwise too close to tell if one is within that margin. Signs are counted likewise. A percentage is null where the mean size is within the margin. Agreement between methods doesn't show that they're right.", "quantities": [{"quantity": "the barrier from the lowest earlier minimum on the surface to the saddle, in eV", "methods_and_checks": ["Plane-wave PAW DFT on slabs in the DFT code, with no zero-point terms. A learned potential proposed the structures, r²SCAN+rVV10 converged them, and any other method is a single point on those. This sort of step missed our check against measurements. Against 6 measured barriers to the desorption of H₂ from Si, Ge and diamond, and of HCl and HBr from Ge, with zero-point terms added and the lowest of our mechanisms for each, r²SCAN+rVV10 was off by 0.33 eV on average (15% of their mean size), and too high in 4. On the same structures the error was 0.34 eV (15%) in HSE06-D3(BJ), 0.43 eV (19%) in rev-vdW-DF2, 0.49 eV (21%) in RPBE. Of 8 differences over 0.3 eV between those cases, r²SCAN+rVV10 had the right sign in 8, and was off by 0.63 eV (39%) on average. Most of the references rest on desorption peaks with an assumed prefactor, and are uncertain by about 15%. The largest misses, on diamond, are each for one mechanism. RPBE has no dispersion term, so can put a state that dispersion binds, as it does a large adsorbed molecule, far too high. The methods' agreement is therefore also counted without it."], "members": [{"member": "Cl* + H* → HCl(g), at neighbouring atoms of two dimers in one row (Ge–Cl and Ge–H)", "note": "Its own record lists a doubt. Its saddle is very loose, or another motion's.", "r²SCAN+rVV10": 2.06, "HSE06-D3(BJ)": 2.0, "rev-vdW-DF2": 1.65, "RPBE": 1.57}, {"member": "H* + H* → H₂(g), at neighbouring atoms of two dimers in one row (Ge–H and Ge–H)", "r²SCAN+rVV10": 1.49, "HSE06-D3(BJ)": 1.52, "rev-vdW-DF2": 1.1, "RPBE": 1.13}], "agreement": {"margin": 0.03, "all methods but RPBE": {"on_each_member's_sign": {"agree": 2, "disagree": 0}, "on_each_pair's_order": {"agree": 1, "disagree": 0}}, "all methods": {"on_each_member's_sign": {"agree": 2, "disagree": 0}, "on_each_pair's_order": {"agree": 1, "disagree": 0}}, "HSE06-D3(BJ) against r²SCAN+rVV10": {"on_each_member's_sign": {"agree": 2, "disagree": 0}, "on_each_pair's_order": {"agree": 1, "disagree": 0}, "mean_difference": -0.015, "mean_absolute_difference_as_percent_of_the_mean_size": 2.5, "mean_absolute_difference_in_changes_between_members_as_percent_of_their_mean_size": 15.8}, "rev-vdW-DF2 against r²SCAN+rVV10": {"on_each_member's_sign": {"agree": 2, "disagree": 0}, "on_each_pair's_order": {"agree": 1, "disagree": 0}, "mean_difference": -0.4, "mean_absolute_difference_as_percent_of_the_mean_size": 22.5, "mean_absolute_difference_in_changes_between_members_as_percent_of_their_mean_size": 3.5}, "RPBE against r²SCAN+rVV10": {"on_each_member's_sign": {"agree": 2, "disagree": 0}, "on_each_pair's_order": {"agree": 1, "disagree": 0}, "mean_difference": -0.425, "mean_absolute_difference_as_percent_of_the_mean_size": 23.9, "mean_absolute_difference_in_changes_between_members_as_percent_of_their_mean_size": 22.8}}}, {"quantity": "the largest rise on the whole way from the reactants to the products, any desorption included, in eV", "methods_and_checks": ["Plane-wave PAW DFT on slabs in the DFT code, with no zero-point terms. A learned potential proposed the structures, r²SCAN+rVV10 converged them, and any other method is a single point on those. This sort of step missed our check against measurements. Against 6 measured barriers to the desorption of H₂ from Si, Ge and diamond, and of HCl and HBr from Ge, with zero-point terms added and the lowest of our mechanisms for each, r²SCAN+rVV10 was off by 0.33 eV on average (15% of their mean size), and too high in 4. On the same structures the error was 0.34 eV (15%) in HSE06-D3(BJ), 0.43 eV (19%) in rev-vdW-DF2, 0.49 eV (21%) in RPBE. Of 8 differences over 0.3 eV between those cases, r²SCAN+rVV10 had the right sign in 8, and was off by 0.63 eV (39%) on average. Most of the references rest on desorption peaks with an assumed prefactor, and are uncertain by about 15%. The largest misses, on diamond, are each for one mechanism. RPBE has no dispersion term, so can put a state that dispersion binds, as it does a large adsorbed molecule, far too high. The methods' agreement is therefore also counted without it."], "members": [{"member": "Cl* + H* → HCl(g), at neighbouring atoms of two dimers in one row (Ge–Cl and Ge–H)", "note": "Its own record lists a doubt.", "r²SCAN+rVV10": 2.16, "HSE06-D3(BJ)": 2.16, "rev-vdW-DF2": 1.72, "RPBE": 1.72}, {"member": "H* + H* → H₂(g), at neighbouring atoms of two dimers in one row (Ge–H and Ge–H)", "r²SCAN+rVV10": 1.49, "HSE06-D3(BJ)": 1.52, "rev-vdW-DF2": 1.1, "RPBE": 1.13}], "agreement": {"margin": 0.03, "all methods but RPBE": {"on_each_member's_sign": {"agree": 2, "disagree": 0}, "on_each_pair's_order": {"agree": 1, "disagree": 0}}, "all methods": {"on_each_member's_sign": {"agree": 2, "disagree": 0}, "on_each_pair's_order": {"agree": 1, "disagree": 0}}, "HSE06-D3(BJ) against r²SCAN+rVV10": {"on_each_member's_sign": {"agree": 2, "disagree": 0}, "on_each_pair's_order": {"agree": 1, "disagree": 0}, "mean_difference": 0.015, "mean_absolute_difference_as_percent_of_the_mean_size": 0.8, "mean_absolute_difference_in_changes_between_members_as_percent_of_their_mean_size": 4.5}, "rev-vdW-DF2 against r²SCAN+rVV10": {"on_each_member's_sign": {"agree": 2, "disagree": 0}, "on_each_pair's_order": {"agree": 1, "disagree": 0}, "mean_difference": -0.415, "mean_absolute_difference_as_percent_of_the_mean_size": 22.7, "mean_absolute_difference_in_changes_between_members_as_percent_of_their_mean_size": 7.5}, "RPBE against r²SCAN+rVV10": {"on_each_member's_sign": {"agree": 2, "disagree": 0}, "on_each_pair's_order": {"agree": 1, "disagree": 0}, "mean_difference": -0.4, "mean_absolute_difference_as_percent_of_the_mean_size": 21.9, "mean_absolute_difference_in_changes_between_members_as_percent_of_their_mean_size": 11.9}}}, {"quantity": "the reaction energy, in eV", "methods_and_checks": ["Plane-wave PAW DFT on slabs in the DFT code, with no zero-point terms. A learned potential proposed the structures, r²SCAN+rVV10 converged them, and any other method is a single point on those. This sort of step missed our check against measurements. Against 6 measured barriers to the desorption of H₂ from Si, Ge and diamond, and of HCl and HBr from Ge, with zero-point terms added and the lowest of our mechanisms for each, r²SCAN+rVV10 was off by 0.33 eV on average (15% of their mean size), and too high in 4. On the same structures the error was 0.34 eV (15%) in HSE06-D3(BJ), 0.43 eV (19%) in rev-vdW-DF2, 0.49 eV (21%) in RPBE. Of 8 differences over 0.3 eV between those cases, r²SCAN+rVV10 had the right sign in 8, and was off by 0.63 eV (39%) on average. Most of the references rest on desorption peaks with an assumed prefactor, and are uncertain by about 15%. The largest misses, on diamond, are each for one mechanism. RPBE has no dispersion term, so can put a state that dispersion binds, as it does a large adsorbed molecule, far too high. The methods' agreement is therefore also counted without it."], "members": [{"member": "Cl* + H* → HCl(g), at neighbouring atoms of two dimers in one row (Ge–Cl and Ge–H)", "note": "Its own record lists a doubt.", "r²SCAN+rVV10": 2.16, "HSE06-D3(BJ)": 2.16, "rev-vdW-DF2": 1.72, "RPBE": 1.42}, {"member": "H* + H* → H₂(g), at neighbouring atoms of two dimers in one row (Ge–H and Ge–H)", "r²SCAN+rVV10": 1.5, "HSE06-D3(BJ)": 1.51, "rev-vdW-DF2": 1.01, "RPBE": 0.87}], "agreement": {"margin": 0.03, "all methods but RPBE": {"on_each_member's_sign": {"agree": 2, "disagree": 0}, "on_each_pair's_order": {"agree": 1, "disagree": 0}}, "all methods": {"on_each_member's_sign": {"agree": 2, "disagree": 0}, "on_each_pair's_order": {"agree": 1, "disagree": 0}}, "HSE06-D3(BJ) against r²SCAN+rVV10": {"on_each_member's_sign": {"agree": 2, "disagree": 0}, "on_each_pair's_order": {"agree": 1, "disagree": 0}, "mean_difference": 0.005, "mean_absolute_difference_as_percent_of_the_mean_size": 0.3, "mean_absolute_difference_in_changes_between_members_as_percent_of_their_mean_size": 1.5}, "rev-vdW-DF2 against r²SCAN+rVV10": {"on_each_member's_sign": {"agree": 2, "disagree": 0}, "on_each_pair's_order": {"agree": 1, "disagree": 0}, "mean_difference": -0.465, "mean_absolute_difference_as_percent_of_the_mean_size": 25.4, "mean_absolute_difference_in_changes_between_members_as_percent_of_their_mean_size": 7.6}, "RPBE against r²SCAN+rVV10": {"on_each_member's_sign": {"agree": 2, "disagree": 0}, "on_each_pair's_order": {"agree": 1, "disagree": 0}, "mean_difference": -0.685, "mean_absolute_difference_as_percent_of_the_mean_size": 37.4, "mean_absolute_difference_in_changes_between_members_as_percent_of_their_mean_size": 16.7}}}]}